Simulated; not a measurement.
{"formula": "Mg3NbPd4", "space_group": "P4/mmm", "property": "optical response and colour of a metal", "method": {"name": "r²SCAN", "program": "dft", "known_error": "In our tests on 21 metals, its reflectance near 633 nm missed the measured one by 4 percentage points in the median, but by 19 to 28 in copper, TiN and AuAl₂, and in an earlier test by 38 in VN."}, "notes": ["The spectrum is that of independent particles, without local fields or spin–orbit coupling. The free electrons' damping isn't calculated, but taken as 0.1 eV. The transitions between bands are smeared by 0.1 eV, and their lifetimes, which would smooth peaks and dips, are left out.", "A reflectance is a flat surface's at normal incidence, and the colour is that of its mirror reflection in daylight. They and ε are means over polarisations. The film is free-standing and has that mean ε, and the sunlight is AM1.5G. The sphere is far smaller than the wavelength, and a value for a range is a mean over photon energy.", "The lowest plasmon is taken as the first energy at which ε₁ rises through zero with an ε₂ under 2, or under 5 if that zero is sharp. The strongest peak of energy loss can lie far higher. Over 8 eV ε₁ often grazes zero, so the plasmon can be many eV wide, and another zero could have counted. Its energy hasn't been tested against measurement."], "structure": {"cell": {"a": 2.958, "c": 14.382}, "sites": [["Mg", "1a", 0, 0, 0], ["Mg", "2g", 0, 0, 0.2438], ["Nb", "1b", 0, 0, 0.5], ["Pd", "2h", 0.5, 0.5, 0.1218], ["Pd", "2h", 0.5, 0.5, 0.3675]], "relaxed_in": "r²SCAN", "starting_structure": "a calculated one from the Alexandria database"}, "values": {"unscreened_plasma_energy_of_free_electrons_eV": 5.3, "least_unscreened_plasma_energy_over_polarisations_eV": 5.1, "polarisation_of_plasmon_and_onset": "along c", "lowest_plasmon_eV": 9.57, "interband_onset_eV": null, "reflectance_percent": {"450 nm": 53, "550 nm": 62, "633 nm": 61, "650 nm": 63}, "permittivity_at_633_nm": {"ε1": -7.2, "ε2": 15}, "interband_ε2": {"0.5 eV": 69, "0.75 eV": 60, "1 eV": 40, "1.25 eV": 31, "1.5 eV": 22, "2 eV": 15, "3 eV": 10, "5 eV": 6.8}, "plasmonic_quality_−ε1/ε2_at_633_nm": 0.47, "colour_CIELAB": {"L*": 82, "a*": -4, "b*": 6, "C*": 7}, "sunlight_absorbed_by_an_opaque_piece_percent": 32, "daylight_through_a_10_nm_film_percent": 27, "width_of_hyperbolic_range_eV": 0.0, "absorption_of_a_small_sphere_in_water_um2_per_um3": {"400 to 700 nm": 21, "700 to 1350 nm": 4.1}, "mean_interband_ε2_from_800_to_2500_nm": 43}, "ground_state": {"method": "r²SCAN", "program": "dft", "energy_above_hull_meV_per_atom": 31, "magnetic_order": "none"}, "notes_on_the_results": {"notes": ["The free electrons' plasma energy is 5.30 eV (5.1 across c and 5.7 along c). The plasmon is given for light polarised along c, where the crystal conducts best. That polarisation's ε₁ first rises through zero at 4.04 eV, but with an ε₂ of 6.0 that is too damped to count as a plasmon. The lowest zero that is sharp, or has little loss, is the plasmon at 9.57 eV.", "For light polarised along c, the ε₂ of the transitions between bands is already over 1 at 0.3 eV, the lowest energy that is looked at, so no onset is given. A clear window, in which it stays under 1 just above the plasmon, is looked for only where the plasmon lies under 5 eV.", "The absorption of a small sphere of it in water has no strong, clear peak between 0.5 and 5 eV, but rises to 76 μm² per μm³ by 5 eV. The sphere's plasmon needs ε₁ near −3.5 and a small ε₂.", "From 4.05 eV to 4.46 eV, ε₁ is negative for one polarisation and positive for another. But to count as hyperbolic it has to be larger in size than ε₂ in both, and no such range is 0.05 eV wide. Within that stretch it comes nearest at 4.24 eV, where ε is −2.4 + 7.7i across c and 1.5 + 6.9i along c."]}, "run_times": {"this_property": ["r²SCAN single point with independent-particle optics (8 atoms, 484 k-points, 242-point k-mesh for the optics, 123 bands, k·p interpolation between the k-points): 76 s on 4 vCPUs (AMD EPYC)."]}}